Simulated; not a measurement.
{"formula": "Ti6RhAu", "space_group": "Pm-3", "property": "magnetic ground state among collinear orders", "method": {"name": "r²SCAN", "program": "dft", "known_error": "On metals with no moment on V to Ni or in an f shell in our tests, it told rightly whether a magnet has a net moment or is an antiferromagnet in 4 of 7, gave moments to 7 of 18 that have no magnetic order, and made weak magnets' moments several times too large. Its competing phases and elements may have used any of our builds. Put on one zero, their energies agreed within 0.13 meV per atom in nine of ten, but about one magnetic run in fifty ended in another state."}, "notes": ["The moments are spins alone, and a site's is that within a sphere whose radius is about 0.4 of its atom's shortest bond.", "The values with spin–orbit coupling rest on a further run, with no atom moved and the spins started along c. All the others leave it out."], "caution": "Some of these results are doubtful; see the notes after them.", "values": {"magnetic_order": "ferrimagnetic", "kind_of_order_is_decided_in_this_method": false, "net_moment_μB_per_formula_unit": 1.01, "magnetisation_T": 0.091, "site_moments_μB": {"Ti": [0.39, -0.42]}, "spin_polarisation_at_fermi_level_percent": -1, "with_spin_orbit": {"sizes_of_spin_moments_μB": {"Ti": 0.4}, "net_spin_moment_μB_per_formula_unit": 1.08}, "without_it_on_the_same_k_points": {"sizes_of_spin_moments_μB": {"Ti": 0.4}, "net_spin_moment_μB_per_formula_unit": 1.08}, "list_of_orders": [{"order": "the ground state's order (spins opposed in none of the Ti–Ti pairs at 2.50 Å, none at 2.56 Å and 2/3 at 3.10 Å)", "energy_meV_per_magnetic_atom": -6.3}, {"order": "spins opposed in all of the Ti–Ti pairs at 2.50 Å, none at 2.56 Å and half at 3.10 Å (0.3 μB on Ti)", "energy_meV_per_magnetic_atom": -3.5}, {"order": "spins opposed in none of the Ti–Ti pairs at 2.50 Å, none at 2.56 Å and all at 3.10 Å (0.4 μB on only 2/3 of the Ti)", "energy_meV_per_magnetic_atom": -2.7}, {"order": "parallel spins", "energy_meV_per_magnetic_atom": 0}]}, "structure": {"cell": {"a": 5.056}, "sites": [["Ti", "6f", 0.247, 0, 0.5], ["Rh", "1a", 0, 0, 0], ["Au", "1b", 0.5, 0.5, 0.5]], "relaxed_in": "r²SCAN", "starting_structure": "a calculated one from the Alexandria database"}, "ground_state": {"method": "r²SCAN", "program": "dft", "energy_above_hull_meV_per_atom": 35}, "notes_on_the_results": {"notes": ["By their coarse meshes of k-points, the list's energies can be several meV off.", "The polarisation is averaged over about 0.1 eV, and is negative since it favours the minority spin.", "The magnetic order is undecided, since the lowest states are too close to rank with confidence. One of them has opposed spins and no net moment, and the values are for another. Spins are parallel out to 2.56 Å, and opposed in 2/3 of the Ti–Ti pairs at 3.10 Å. DFT often gives a metal weak moments that the real one lacks, so this one's may not be real.", "This is the lowest state found from ten collinear starts. The list's distances and energies, per Ti, are from rougher runs with fewer k-points, on the structure relaxed from parallel spins. With the two compared states relaxed and with the full k-points, this state lies 6.2 meV per Ti below parallel spins. The list leaves out further states, from +0.5 up."]}}